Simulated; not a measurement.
{"formula": "LaSi3N5", "space_group": "P2_12_12_1", "property": "Seebeck coefficient against doping and temperature", "of": {"carriers": "electrons"}, "method": {"name": "Boltzmann equation at a constant relaxation time, on HSE06's bands with spin–orbit coupling, as our own script fitted them to its levels and r²SCAN's", "program": "The DFT code and BoltzTraP2 26.3.1", "known_error": "In our only tests with gaps over 1 eV in r²SCAN, on three oxides and TiCoSb, whose gaps reach 2.2 eV, it fell short of all 14 measured coefficients, typically by a third."}, "notes": ["BoltzTraP2 interpolated the bands from 108 k-points that symmetry leaves distinct, and misses further points near the edges by about 4 meV.", "Each mass is that of one parabolic band with as many electrons and the same conductivity or Seebeck coefficient.", "The values without an axis are for grains of all orientations side by side.", "While one sign of carrier conducts, the coefficient depends on how the relaxation time changes with energy, and not on its length. The second set of values has scattering in proportion to the density of states, which in doped crystals missed measurements by more, nearly always falling short, and sometimes had the wrong sign.", "The highest power factor is sought among the dopings of 10¹⁷ to 10²¹ per cm³ that give the coefficient the carriers' own sign, and leave the Fermi level within 0.5 eV of the gap.", "Doping only moves the Fermi level in the static crystal's bands, which is crude at 10²¹ per cm³. Phonon drag and polarons are left out, and whether the crystal can be so doped or so heated isn't calculated.", "The remaining notes are on the crystal's structure and ground state.", "The gap in r²SCAN is typically 20 to 30% too narrow, by our tests."], "structure": {"cell": {"a": 4.813, "b": 7.849, "c": 11.308}, "sites": [["La", "4a", 0.0033, 0.0592, 0.1686], ["Si", "4a", 0.0092, 0.1624, 0.8404], ["Si", "4a", 0.0194, 0.2935, 0.5834], ["Si", "4a", 0.0184, 0.4676, 0.0414], ["N", "4a", 0.0387, 0.3421, 0.9218], ["N", "4a", 0.158, 0.2071, 0.7068], ["N", "4a", 0.1673, 0.3896, 0.1667], ["N", "4a", 0.1793, 0.9826, 0.9081], ["N", "4a", 0.1963, 0.6517, 0.9924]], "relaxed_in": "r²SCAN", "starting_structure": "a calculated one from the Materials Project"}, "values": {"net_doping_per_cm3": [1e+18, 1e+19, 1e+20, 1e+21], "seebeck_coefficient_microvolt_per_K": {"300 K": [-653, -455, -261, -86], "600 K": [-722, -524, -326, -131], "900 K": [-755, -556, -358, -159]}, "seebeck_coefficient_with_scattering_by_density_of_states_microvolt_per_K": {"300 K": [-575, -379, -198, -43], "600 K": [-670, -471, -275, -88], "900 K": [-713, -515, -317, -121]}, "seebeck_coefficient_by_axis_microvolt_per_K": {"a": {"300 K": [-654, -456, -262, -85], "600 K": [-724, -525, -327, -133], "900 K": [-758, -560, -362, -164]}, "b": {"300 K": [-648, -451, -257, -83], "600 K": [-717, -519, -321, -126], "900 K": [-751, -552, -354, -156]}, "c": {"300 K": [-655, -457, -263, -89], "600 K": [-724, -526, -328, -132], "900 K": [-754, -555, -357, -156]}}, "conductivity_over_relaxation_time_1e18_per_ohm_m_s": {"300 K": [0.02, 0.2, 2.0, 18], "600 K": [0.016, 0.16, 1.5, 13], "900 K": [0.011, 0.11, 1.1, 9.7]}, "conductivity_over_relaxation_time_by_axis_1e18_per_ohm_m_s": {"a": {"300 K": [0.021, 0.21, 2.1, 18], "600 K": [0.016, 0.16, 1.6, 14], "900 K": [0.012, 0.12, 1.2, 10]}, "b": {"300 K": [0.015, 0.15, 1.4, 12], "600 K": [0.011, 0.11, 1.1, 9.0], "900 K": [0.0079, 0.079, 0.78, 6.6]}, "c": {"300 K": [0.025, 0.25, 2.5, 22], "600 K": [0.02, 0.2, 2.0, 17], "900 K": [0.015, 0.14, 1.4, 12]}}, "fermi_level_above_the_conduction_band_bottom_eV": {"300 K": [-0.12, -0.06, 0.0, 0.1], "600 K": [-0.31, -0.19, -0.07, 0.07], "900 K": [-0.53, -0.35, -0.17, 0.03]}, "conductivity_mass_in_electron_masses": {"300 K": [1.4, 1.4, 1.4, 1.6], "600 K": [1.8, 1.8, 1.8, 2.1], "900 K": [2.5, 2.5, 2.5, 2.9]}, "seebeck_mass_in_electron_masses": {"300 K": [3.5, 3.5, 3.5, 3.0], "600 K": [2.9, 2.9, 2.9, 2.5], "900 K": [2.5, 2.5, 2.5, 2.2]}, "highest_power_factor_over_relaxation_time_1e10_W_per_m_K2_s": {"300 K": 18, "600 K": 26, "900 K": 26}, "doping_at_that_power_factor_per_cm3": {"300 K": 4e+20, "600 K": 5e+20, "900 K": 7e+20}, "seebeck_coefficient_at_that_power_factor_microvolt_per_K": {"300 K": -158, "600 K": -186, "900 K": -196}, "gap_of_these_bands_eV": 4.71}, "ground_state": {"method": "r²SCAN", "program": "dft", "energy_above_hull_meV_per_atom": 0, "magnetic_order": "none"}, "notes_on_the_results": {"notes": ["The bands are r²SCAN's, corrected by a fit to HSE06's own levels at 62 k-points. Near the edges the fit misses a point that is left out of it by about 21 meV, on average.", "The bands have a gap of 4.71 eV, against a gap of 3.70 eV in r²SCAN with spin–orbit coupling. HSE06 places f bands only roughly, so these results would be unreliable if the narrow f bands of La lay near a band edge, which this calculation doesn't tell.", "Within 0.3 eV of their bottom, the conduction bands have minima at the zone-boundary point k = (0, 0.5, 0) (one valley), at a point near k = (0.24, 0, 0) (2 valleys, in one spin–orbit branch, 0.01 eV higher), at the zone-boundary point k = (0, 0.5, 0) (one valley, 0.02 eV higher), at a point near k = (0.27, 0.04, 0) (2 valleys, in one spin–orbit branch, 0.03 eV higher) and further off at other points. Here k is in the reciprocal axes of the conventional cell. Near the conduction band's bottom the fit misses one of HSE06's own levels by 88 meV, so a valley there may be only the fit's, and the electrons' masses and coefficients may be well off. Valleys with a barrier of under 15 meV between them count as one. Where the coupling parts the spins, a valley that is named for a point may lie beside it."]}, "run_times": {"this_property": ["r²SCAN+SOC single point with band energies, 5 runs (36 atoms, 24 k-points): from 35 s (bands at 8 k-points) to 1.9 min (bands at 56 k-points) on 16 vCPUs (AMD EPYC), summing to 5.3 min.", "Gaussian-process model of a hybrid's correction to the bands, 5 runs: 1 to 5 s each on 4 vCPUs (AMD EPYC), summing to 14 s.", "HSE06+SOC single point with band energies, 9 runs (36 atoms, 18 k-points, bands at 6 k-points, light settings): 3.0 to 4.1 min each on 32 vCPUs (AMD EPYC), summing to 33 min.", "BoltzTraP2, band interpolation and Boltzmann transport (36 atoms, 82 bands, 108 irreducible k-points): 11 s on 4 vCPUs (AMD EPYC).", "BoltzTraP2, band interpolation and search for valleys (36 atoms, 82 bands, 108 irreducible k-points): 3 s on 4 vCPUs (AMD EPYC).", "Together these used 19 vCPU-hours."]}}